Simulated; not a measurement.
{"series": "A free film of a compound in the phase rutile (P4₂/mnm) with (110) faces, 6 layers of cations thick, in a 2×1 cell, at its crystal's own lattice, bare, doped with 1 × (2 Sc for the host's cation and 1 O vacancy) in the cell", "what_changes": "the compound", "about": "These values are gathered from the members' own records, and the series may have further members that aren't given here. A pair of members is compared in the methods that have both. The methods disagree on it if two put it in opposite orders, each by more than any stated margin, and it's otherwise too close to tell if one is within that margin. Signs are counted likewise. A percentage is null where the mean size is within the margin. Agreement between methods doesn't show that they're right.", "quantities": [{"quantity": "the segregation energy from the middle to the top layer, in eV for each atom of the first-named dopant", "methods_and_checks": ["Single points, in VASP unless another code is named, on r²SCAN+rVV10 structures that the learned potential PET-MAD searched, at 0 K with static nuclei. One-shot HSE06 is HSE06's energy and levels on r²SCAN+rVV10's orbitals, without self-consistency. Each member is in the lowest form that was found to keep its phase and its dopants' depth, and their sites in those needn't be alike. r²SCAN+rVV10's segregation energies, against 4 estimated from annealed surfaces (Y in ZrO2 and Al2O3, Ca in MgO and Mg in Al2O3): 143% off on average (our mark is 50%), and 3 are too large in size; 4 of 4 have the right sign. This missed our marks. Their trends across dopants, and the solution energies, are unchecked. A search with twice the effort, from another seed, found a lower form, by over 0.05 eV a cell, in 3 of 35 of the dopants' depths that keep their phase. The largest gain was 1.05 eV a cell, or 70% of their mean solution energy."], "members": [{"member": "TiO2", "r²SCAN+rVV10": -0.431, "r²SCAN": -0.321, "PBEsol": -0.301, "LDA": -0.477, "one-shot HSE06": -0.268}, {"member": "GeO2", "note": "Its record lists doubts.", "r²SCAN+rVV10": -1.435, "r²SCAN": -1.356, "PBEsol": -1.232, "LDA": -1.285, "one-shot HSE06": -1.283}], "agreement": {"margin": 0.03, "all methods": {"on_each_member's_sign": {"agree": 2, "disagree": 0}, "on_each_pair's_order": {"agree": 1, "disagree": 0}}, "r²SCAN against r²SCAN+rVV10": {"on_each_member's_sign": {"agree": 2, "disagree": 0}, "on_each_pair's_order": {"agree": 1, "disagree": 0}, "mean_difference": 0.0945, "mean_absolute_difference_as_percent_of_the_mean_size": 10.1, "mean_absolute_difference_in_changes_between_members_as_percent_of_their_mean_size": 3.1}, "PBEsol against r²SCAN+rVV10": {"on_each_member's_sign": {"agree": 2, "disagree": 0}, "on_each_pair's_order": {"agree": 1, "disagree": 0}, "mean_difference": 0.167, "mean_absolute_difference_as_percent_of_the_mean_size": 17.8, "mean_absolute_difference_in_changes_between_members_as_percent_of_their_mean_size": 7.3}, "LDA against r²SCAN+rVV10": {"on_each_member's_sign": {"agree": 2, "disagree": 0}, "on_each_pair's_order": {"agree": 1, "disagree": 0}, "mean_difference": 0.052, "mean_absolute_difference_as_percent_of_the_mean_size": 10.5, "mean_absolute_difference_in_changes_between_members_as_percent_of_their_mean_size": 19.5}, "one-shot HSE06 against r²SCAN+rVV10": {"on_each_member's_sign": {"agree": 2, "disagree": 0}, "on_each_pair's_order": {"agree": 1, "disagree": 0}, "mean_difference": 0.158, "mean_absolute_difference_as_percent_of_the_mean_size": 16.9, "mean_absolute_difference_in_changes_between_members_as_percent_of_their_mean_size": 1.1}}}, {"quantity": "the segregation energy from the middle to the second layer, in eV for each atom of the first-named dopant", "methods_and_checks": ["Single points, in VASP unless another code is named, on r²SCAN+rVV10 structures that the learned potential PET-MAD searched, at 0 K with static nuclei. One-shot HSE06 is HSE06's energy and levels on r²SCAN+rVV10's orbitals, without self-consistency. Each member is in the lowest form that was found to keep its phase and its dopants' depth, and their sites in those needn't be alike. r²SCAN+rVV10's segregation energies, against 4 estimated from annealed surfaces (Y in ZrO2 and Al2O3, Ca in MgO and Mg in Al2O3): 143% off on average (our mark is 50%), and 3 are too large in size; 4 of 4 have the right sign. This missed our marks. Their trends across dopants, and the solution energies, are unchecked. A search with twice the effort, from another seed, found a lower form, by over 0.05 eV a cell, in 3 of 35 of the dopants' depths that keep their phase. The largest gain was 1.05 eV a cell, or 70% of their mean solution energy."], "members": [{"member": "TiO2", "r²SCAN+rVV10": -0.227, "r²SCAN": -0.196, "PBEsol": -0.197, "LDA": -0.268, "one-shot HSE06": -0.228}, {"member": "GeO2", "note": "Its record lists doubts.", "r²SCAN+rVV10": -0.27, "r²SCAN": -0.237, "PBEsol": -0.213, "LDA": -0.305, "one-shot HSE06": -0.277}], "agreement": {"margin": 0.03, "all methods": {"on_each_member's_sign": {"agree": 2, "disagree": 0}, "on_each_pair's_order": {"agree": 0, "disagree": 0, "too_close_to_tell": 1}}, "r²SCAN against r²SCAN+rVV10": {"on_each_member's_sign": {"agree": 2, "disagree": 0}, "on_each_pair's_order": {"agree": 1, "disagree": 0}, "mean_difference": 0.032, "mean_absolute_difference_as_percent_of_the_mean_size": 12.9, "mean_absolute_difference_in_changes_between_members_as_percent_of_their_mean_size": 4.7}, "PBEsol against r²SCAN+rVV10": {"on_each_member's_sign": {"agree": 2, "disagree": 0}, "on_each_pair's_order": {"agree": 0, "disagree": 0, "too_close_to_tell": 1}, "mean_difference": 0.0435, "mean_absolute_difference_as_percent_of_the_mean_size": 17.5, "mean_absolute_difference_in_changes_between_members_as_percent_of_their_mean_size": 62.8}, "LDA against r²SCAN+rVV10": {"on_each_member's_sign": {"agree": 2, "disagree": 0}, "on_each_pair's_order": {"agree": 1, "disagree": 0}, "mean_difference": -0.038, "mean_absolute_difference_as_percent_of_the_mean_size": 15.3, "mean_absolute_difference_in_changes_between_members_as_percent_of_their_mean_size": 14.0}, "one-shot HSE06 against r²SCAN+rVV10": {"on_each_member's_sign": {"agree": 2, "disagree": 0}, "on_each_pair's_order": {"agree": 1, "disagree": 0}, "mean_difference": -0.004, "mean_absolute_difference_as_percent_of_the_mean_size": 1.6, "mean_absolute_difference_in_changes_between_members_as_percent_of_their_mean_size": 14.0}}}, {"quantity": "the segregation energy from the second to the top layer, in eV for each atom of the first-named dopant", "methods_and_checks": ["Single points, in VASP unless another code is named, on r²SCAN+rVV10 structures that the learned potential PET-MAD searched, at 0 K with static nuclei. One-shot HSE06 is HSE06's energy and levels on r²SCAN+rVV10's orbitals, without self-consistency. Each member is in the lowest form that was found to keep its phase and its dopants' depth, and their sites in those needn't be alike. r²SCAN+rVV10's segregation energies, against 4 estimated from annealed surfaces (Y in ZrO2 and Al2O3, Ca in MgO and Mg in Al2O3): 143% off on average (our mark is 50%), and 3 are too large in size; 4 of 4 have the right sign. This missed our marks. Their trends across dopants, and the solution energies, are unchecked. A search with twice the effort, from another seed, found a lower form, by over 0.05 eV a cell, in 3 of 35 of the dopants' depths that keep their phase. The largest gain was 1.05 eV a cell, or 70% of their mean solution energy."], "members": [{"member": "TiO2", "r²SCAN+rVV10": -0.204, "r²SCAN": -0.124, "PBEsol": -0.104, "LDA": -0.209, "one-shot HSE06": -0.04}, {"member": "GeO2", "note": "Its record lists doubts.", "r²SCAN+rVV10": -1.165, "r²SCAN": -1.119, "PBEsol": -1.019, "LDA": -0.979, "one-shot HSE06": -1.006}], "agreement": {"margin": 0.03, "all methods": {"on_each_member's_sign": {"agree": 2, "disagree": 0}, "on_each_pair's_order": {"agree": 1, "disagree": 0}}, "r²SCAN against r²SCAN+rVV10": {"on_each_member's_sign": {"agree": 2, "disagree": 0}, "on_each_pair's_order": {"agree": 1, "disagree": 0}, "mean_difference": 0.063, "mean_absolute_difference_as_percent_of_the_mean_size": 9.2, "mean_absolute_difference_in_changes_between_members_as_percent_of_their_mean_size": 3.5}, "PBEsol against r²SCAN+rVV10": {"on_each_member's_sign": {"agree": 2, "disagree": 0}, "on_each_pair's_order": {"agree": 1, "disagree": 0}, "mean_difference": 0.123, "mean_absolute_difference_as_percent_of_the_mean_size": 18.0, "mean_absolute_difference_in_changes_between_members_as_percent_of_their_mean_size": 4.8}, "LDA against r²SCAN+rVV10": {"on_each_member's_sign": {"agree": 2, "disagree": 0}, "on_each_pair's_order": {"agree": 1, "disagree": 0}, "mean_difference": 0.0905, "mean_absolute_difference_as_percent_of_the_mean_size": 14.0, "mean_absolute_difference_in_changes_between_members_as_percent_of_their_mean_size": 19.9}, "one-shot HSE06 against r²SCAN+rVV10": {"on_each_member's_sign": {"agree": 2, "disagree": 0}, "on_each_pair's_order": {"agree": 1, "disagree": 0}, "mean_difference": 0.162, "mean_absolute_difference_as_percent_of_the_mean_size": 23.6, "mean_absolute_difference_in_changes_between_members_as_percent_of_their_mean_size": 0.5}}}, {"quantity": "the solution energy in the middle, against the dopants' and the host's own compounds, in eV for each atom of the first-named dopant", "methods_and_checks": ["Single points, in VASP unless another code is named, on r²SCAN+rVV10 structures that the learned potential PET-MAD searched, at 0 K with static nuclei. One-shot HSE06 is HSE06's energy and levels on r²SCAN+rVV10's orbitals, without self-consistency. Each member is in the lowest form that was found to keep its phase and its dopants' depth, and their sites in those needn't be alike. r²SCAN+rVV10's segregation energies, against 4 estimated from annealed surfaces (Y in ZrO2 and Al2O3, Ca in MgO and Mg in Al2O3): 143% off on average (our mark is 50%), and 3 are too large in size; 4 of 4 have the right sign. This missed our marks. Their trends across dopants, and the solution energies, are unchecked. A search with twice the effort, from another seed, found a lower form, by over 0.05 eV a cell, in 3 of 35 of the dopants' depths that keep their phase. The largest gain was 1.05 eV a cell, or 70% of their mean solution energy."], "members": [{"member": "TiO2", "r²SCAN+rVV10": 1.186, "r²SCAN": 1.096, "PBEsol": 1.029, "LDA": 1.129, "one-shot HSE06": 1.023}, {"member": "GeO2", "note": "Its record lists doubts.", "r²SCAN+rVV10": 1.617, "r²SCAN": 1.514, "PBEsol": 1.438, "LDA": 1.572, "one-shot HSE06": 1.396}], "agreement": {"margin": 0.03, "all methods": {"on_each_member's_sign": {"agree": 2, "disagree": 0}, "on_each_pair's_order": {"agree": 1, "disagree": 0}}, "r²SCAN against r²SCAN+rVV10": {"on_each_member's_sign": {"agree": 2, "disagree": 0}, "on_each_pair's_order": {"agree": 1, "disagree": 0}, "mean_difference": -0.0965, "mean_absolute_difference_as_percent_of_the_mean_size": 6.9, "mean_absolute_difference_in_changes_between_members_as_percent_of_their_mean_size": 3.0}, "PBEsol against r²SCAN+rVV10": {"on_each_member's_sign": {"agree": 2, "disagree": 0}, "on_each_pair's_order": {"agree": 1, "disagree": 0}, "mean_difference": -0.168, "mean_absolute_difference_as_percent_of_the_mean_size": 12.0, "mean_absolute_difference_in_changes_between_members_as_percent_of_their_mean_size": 5.1}, "LDA against r²SCAN+rVV10": {"on_each_member's_sign": {"agree": 2, "disagree": 0}, "on_each_pair's_order": {"agree": 1, "disagree": 0}, "mean_difference": -0.051, "mean_absolute_difference_as_percent_of_the_mean_size": 3.6, "mean_absolute_difference_in_changes_between_members_as_percent_of_their_mean_size": 2.8}, "one-shot HSE06 against r²SCAN+rVV10": {"on_each_member's_sign": {"agree": 2, "disagree": 0}, "on_each_pair's_order": {"agree": 1, "disagree": 0}, "mean_difference": -0.192, "mean_absolute_difference_as_percent_of_the_mean_size": 13.7, "mean_absolute_difference_in_changes_between_members_as_percent_of_their_mean_size": 13.5}}}, {"quantity": "the solution energy in the top layer, against the dopants' and the host's own compounds, in eV for each atom of the first-named dopant", "methods_and_checks": ["Single points, in VASP unless another code is named, on r²SCAN+rVV10 structures that the learned potential PET-MAD searched, at 0 K with static nuclei. One-shot HSE06 is HSE06's energy and levels on r²SCAN+rVV10's orbitals, without self-consistency. Each member is in the lowest form that was found to keep its phase and its dopants' depth, and their sites in those needn't be alike. r²SCAN+rVV10's segregation energies, against 4 estimated from annealed surfaces (Y in ZrO2 and Al2O3, Ca in MgO and Mg in Al2O3): 143% off on average (our mark is 50%), and 3 are too large in size; 4 of 4 have the right sign. This missed our marks. Their trends across dopants, and the solution energies, are unchecked. A search with twice the effort, from another seed, found a lower form, by over 0.05 eV a cell, in 3 of 35 of the dopants' depths that keep their phase. The largest gain was 1.05 eV a cell, or 70% of their mean solution energy."], "members": [{"member": "TiO2", "r²SCAN+rVV10": 0.755, "r²SCAN": 0.775, "PBEsol": 0.728, "LDA": 0.653, "one-shot HSE06": 0.755}, {"member": "GeO2", "note": "Its record lists doubts.", "r²SCAN+rVV10": 0.182, "r²SCAN": 0.158, "PBEsol": 0.206, "LDA": 0.287, "one-shot HSE06": 0.113}], "agreement": {"margin": 0.03, "all methods": {"on_each_member's_sign": {"agree": 2, "disagree": 0}, "on_each_pair's_order": {"agree": 1, "disagree": 0}}, "r²SCAN against r²SCAN+rVV10": {"on_each_member's_sign": {"agree": 2, "disagree": 0}, "on_each_pair's_order": {"agree": 1, "disagree": 0}, "mean_difference": -0.002, "mean_absolute_difference_as_percent_of_the_mean_size": 4.7, "mean_absolute_difference_in_changes_between_members_as_percent_of_their_mean_size": 7.7}, "PBEsol against r²SCAN+rVV10": {"on_each_member's_sign": {"agree": 2, "disagree": 0}, "on_each_pair's_order": {"agree": 1, "disagree": 0}, "mean_difference": -0.0015, "mean_absolute_difference_as_percent_of_the_mean_size": 5.4, "mean_absolute_difference_in_changes_between_members_as_percent_of_their_mean_size": 8.9}, "LDA against r²SCAN+rVV10": {"on_each_member's_sign": {"agree": 2, "disagree": 0}, "on_each_pair's_order": {"agree": 1, "disagree": 0}, "mean_difference": 0.0015, "mean_absolute_difference_as_percent_of_the_mean_size": 22.1, "mean_absolute_difference_in_changes_between_members_as_percent_of_their_mean_size": 36.1}, "one-shot HSE06 against r²SCAN+rVV10": {"on_each_member's_sign": {"agree": 2, "disagree": 0}, "on_each_pair's_order": {"agree": 1, "disagree": 0}, "mean_difference": -0.0345, "mean_absolute_difference_as_percent_of_the_mean_size": 7.4, "mean_absolute_difference_in_changes_between_members_as_percent_of_their_mean_size": 12.0}}}, {"quantity": "the change in the top's vacuum level over the bottom's, with the dopants in the top layer, in eV", "methods_and_checks": ["Single points, in VASP unless another code is named, on r²SCAN+rVV10 structures that the learned potential PET-MAD searched, at 0 K with static nuclei. One-shot HSE06 is HSE06's energy and levels on r²SCAN+rVV10's orbitals, without self-consistency. Each member is in the lowest form that was found to keep its phase and its dopants' depth, and their sites in those needn't be alike. It hasn't been checked against measurements. A search with twice the effort, from another seed, found a lower form, by over 0.05 eV a cell, in 3 of 35 of the dopants' depths that keep their phase. The largest gain was 1.05 eV a cell, or 70% of their mean solution energy. A doped film often has several nearly tied forms, and which is lowest can change the vacuum's step by 1 eV, or as much as its whole size."], "members": [{"member": "TiO2", "r²SCAN+rVV10": -0.67, "r²SCAN": -0.67, "PBEsol": -0.63, "LDA": -0.62}, {"member": "GeO2", "note": "Its record lists doubts.", "r²SCAN+rVV10": -0.96, "r²SCAN": -0.96, "PBEsol": -0.88, "LDA": -0.87}], "agreement": {"margin": 0.05, "all methods": {"on_each_member's_sign": {"agree": 2, "disagree": 0}, "on_each_pair's_order": {"agree": 1, "disagree": 0}}, "r²SCAN against r²SCAN+rVV10": {"on_each_member's_sign": {"agree": 2, "disagree": 0}, "on_each_pair's_order": {"agree": 1, "disagree": 0}, "mean_difference": 0.0, "mean_absolute_difference_as_percent_of_the_mean_size": 0.0, "mean_absolute_difference_in_changes_between_members_as_percent_of_their_mean_size": 0.0}, "PBEsol against r²SCAN+rVV10": {"on_each_member's_sign": {"agree": 2, "disagree": 0}, "on_each_pair's_order": {"agree": 1, "disagree": 0}, "mean_difference": 0.06, "mean_absolute_difference_as_percent_of_the_mean_size": 7.4, "mean_absolute_difference_in_changes_between_members_as_percent_of_their_mean_size": 13.8}, "LDA against r²SCAN+rVV10": {"on_each_member's_sign": {"agree": 2, "disagree": 0}, "on_each_pair's_order": {"agree": 1, "disagree": 0}, "mean_difference": 0.07, "mean_absolute_difference_as_percent_of_the_mean_size": 8.6, "mean_absolute_difference_in_changes_between_members_as_percent_of_their_mean_size": 13.8}}}]}